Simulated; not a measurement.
{"formula": "ScMn6Ge6", "space_group": "P6/mmm", "property": "magnetic moments under pressure", "method": {"name": "r²SCAN, from cells of slightly less and more volume with the shape and atoms relaxed, at 0 K", "program": "dft", "known_error": "In our tests of r²SCAN on three strongly magnetic metals, the net moment's fall with pressure was within 12% of the measured one in two of them, but three times too small in YFe₂, and in 29 crystals whose d ln m/d ln V was 1 or more, another meta-GGA found no magnetic order in half, and typically differed by a factor of two in the rest."}, "notes": ["r²SCAN can give V, Cr or Mn moments that are too large, or that the real metal lacks, and may then make it far too soft. In one test, on ten metals in which a third or more of the atoms were of those elements and had at least 1 μB, three bulk moduli were 24 to 43% below the measured ones, and the rest within 18%.", "The remaining notes are on the crystal's structure and ground state.", "r²SCAN can give a metal moments that are too large, or that the real one lacks, and can choose the wrong order."], "structure": {"cell": {"a": 5.125, "c": 8.086}, "sites": [["Sc", "1a", 0, 0, 0], ["Mn", "6i", 0.5, 0, 0.2502], ["Ge", "2c", "1/3", "2/3", 0], ["Ge", "2d", "1/3", "2/3", 0.5], ["Ge", "2e", 0, 0, 0.3388]], "relaxed_in": "r²SCAN", "starting_structure": "a measured one from the Crystallography Open Database"}, "values": {"log_moment_slope_with_log_volume": 0.98, "hydrostatic_bulk_modulus_GPa": 139}, "ground_state": {"method": "r²SCAN", "program": "dft", "energy_above_hull_meV_per_atom": 3, "magnetic_order": "antiferromagnetic"}, "notes_on_the_results": {"notes": ["With 2% less and more volume (steps of 0.02 in ln V), and the shape and atoms relaxed, in the same magnetic order, the pressure changes by +2.92 and −2.63 GPa, which is a bulk modulus of 139 GPa. Each 1% of volume changes a by 0.35% and c by 0.30%.", "The integral of the spin density's size, which is 1.28 μB per atom, changes by −1.94% when squeezed and by +1.99% when stretched, so d ln m/d ln V is 0.98."]}, "run_times": {"this_property": ["r²SCAN relaxation in a fixed cell, 5 runs (26 atoms, 300 k-points, spin-polarised): from 28 s (1 step) to 67 s (3 steps) on 16 vCPUs (AMD EPYC), summing to 3.8 min."]}}